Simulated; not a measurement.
{"formula": "Ga3AlN4", "space_group": "Cm", "property": "phonon-limited carrier mobility", "of": {"carriers": "holes"}, "method": {"name": "Iterated Boltzmann equation with all phonons and electron–phonon matrix elements in PBEsol at the structure given, dipoles and quadrupoles included, on bands that our own script fitted to HSE06's, with spin–orbit coupling in the bands but not in the permittivities", "program": "ABINIT 10.8.3, and our DFT code for HSE06's bands", "known_error": "It leaves out defects, dopants and two-phonon scattering, and in our tests on ten mobilities it gave 0.7 to 3.2 times the measured value, and typically 1.7 times."}, "notes": ["The mobility is the ordered model's. Order can split the bands' edges, and scattering by disorder is left out, so the disordered alloy's may be several times lower.", "The conductivity mass is the harmonic mean over three axes.", "The permittivities are PBEsol's, with its gap widened by 1.31 eV, as much as HSE06 widens it between PBEsol's edges. 1/ε∞ − 1/ε₀, together with the polar phonons' energy, sets how strongly those of long wavelength scatter. The polar phonons that scatter most may lie below the highest. At shorter wavelengths the scattering keeps more of PBEsol's own screening.", "Values without an axis are means over directions.", "The acoustic phonons' share is that of the resistivity's mean over directions, on the coarser mesh of wavevectors.", "The remaining notes are on the crystal's structure and ground state.", "The gap in r²SCAN is typically 20 to 30% too narrow, by our tests."], "values": {"drift_mobility_300K_cm2_per_V_s": 51, "principal_drift_mobility_300K_cm2_per_V_s": [44, 46, 63], "weighted_mobility_300K_cm2_per_V_s": 150, "diffusion_coefficient_300K_cm2_per_s": 1.3, "momentum_relaxation_time_300K_fs": 50, "acoustic_branches_share_of_resistance_to_nearest_5_percent": 30, "conductivity_mass_300K_in_electron_masses": 1.7, "principal_conductivity_mass_300K_in_electron_masses": [1.5, 1.9, 1.9], "density_of_states_mass_of_all_valleys_300K_in_electron_masses": 2.1, "effective_density_of_states_300K_1e19_per_cm3": 7.5, "modelled_seebeck_coefficient_at_1e18_per_cm3_300K_microvolt_per_K": 580, "modelled_highest_power_factor_300K_microwatt_per_cm_K2": 30, "electronic_permittivity": 4.8, "static_permittivity": 9.3, "highest_phonon_energy_meV": 99}, "structure": {"cell": {"a": 11.647, "b": 3.164, "c": 5.477, "beta": 118.05}, "sites": [["Ga", "2a", 0, 0, 0], ["Ga", "2a", 0.2487, 0, 0.5817], ["Ga", "2a", 0.498, 0, 0.4964], ["Al", "2a", 0.7482, 0, 0.0808], ["N", "2a", 0.1908, 0, 0.1837], ["N", "2a", 0.4379, 0, 0.7712], ["N", "2a", 0.6879, 0, 0.6937], ["N", "2a", 0.9332, 0, 0.2651]], "relaxed_in": "r²SCAN", "starting_structure": "an ordered model of a disordered alloy, made by putting other elements into a structure from the Materials Project or the Crystallography Open Database and relaxing it with the learned potential PET-OMat"}, "ground_state": {"method": "r²SCAN", "program": "our DFT code", "energy_above_hull_meV_per_atom": 4, "magnetic_order": "none"}, "notes_on_the_results": {"notes": ["The holes lie in one valley at Γ. The band nearest the gap holds 79% of the holes, and the next bands hold the rest.", "The Seebeck coefficient and the power factor are from a model with these carriers alone, in which the conductivity is a power of the energy, fitted to the Boltzmann equation's solution. The power factor is the highest within the doping that the model covers, at about 2 × 10²⁰ per cm³. The model leaves out scattering by dopants, screening by their carriers, and phonon drag. In our tests on 19 samples of seven crystals, within the doping that it covers, the model gave 0.3 to 1.4 times the measured Seebeck coefficients, and typically 0.8 times. It gave 1.2 to 6 times four measured power factors. Whether a crystal with so wide a gap can be doped that far isn't calculated. With a third as many wavevectors the power factor is 12% higher.", "With PBEsol's own bands (conductivity mass 1.9 mₑ) and electronic permittivity (5.5), the mobility would be about 0.87 times as high. With a third as many wavevectors for the carriers, the mobility changes by under 2%. That is for the mean. The coarser mesh gives principal values of 48, 52 and 53."]}, "run_times": {"this_property": ["ABINIT, PBEsol search for band valleys with its ground state (8 atoms, bands with spin–orbit coupling): 34 min on 32 vCPUs (AMD EPYC).", "ABINIT, PBEsol DFPT electron–phonon coupling with its ground state and iterative Boltzmann mobilities (8 atoms, 75-point q-mesh, k-meshes up to 30×30×18 near the band edge, bands with spin–orbit coupling): 12 h on 60 vCPUs (AMD EPYC)."]}}